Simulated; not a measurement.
{"formula": "Sr2GdNbO6", "space_group": "P2_1/c", "property": "Mössbauer parameters", "of": {"nucleus": "155Gd"}, "method": {"name": "r²SCAN", "program": "dft", "known_error": "In our tests its isomer shifts missed 17 measured ones by 0.02 mm/s on average, of a range of 0.7."}, "notes": ["The parameters are for atoms at rest. Velocities are for the γ ray of 86.5 keV. The coupling is eQVzz, for the ground level's tabulated quadrupole moment Q of +1270 mb (Stone, IAEA, INDC(NDS)-0833, 2021).", "The isomer shift is against a source in SmPd₃, from the density at the nucleus by a straight line that is fitted to the measured shifts of 17 sites. Thirteen of those sites are in closely related silicides, and none is in an oxide. In our tests on three metals, Vzz was 0.4 to 1.6 times the measured one.", "Spin–orbit coupling is left out, which can move the gradients at and beside Gd. In our tests it moved some heavy elements' by next to nothing, and Bi's in Bi₂Se₃ by over half.", "The gradients are those of the magnetic state, whose order, uneven filling of the orbitals or slight distortion can give a site a gradient or an asymmetry that the structure's symmetry forbids.", "The remaining notes are on the crystal's structure and ground state.", "In a wide-gap oxide of Ti, V, Nb, Ta, Mo or W, the gap in r²SCAN is typically 0 to 15% below the measured edge of absorption, by our tests.", "r²SCAN can choose the wrong magnetic order, or give one to a crystal that really has none."], "caution": "The crystal's structure or ground state is in some doubt; see the notes after the results.", "structure": {"cell": {"a": 5.83, "b": 5.935, "c": 10.116, "beta": 124.95}, "sites": [["Sr", "4e", 0.2592, 0.0407, 0.7494], ["Gd", "2a", 0, 0, 0], ["Nb", "2d", 0.5, 0, 0.5], ["O", "4e", 0.1809, 0.0283, 0.2678], ["O", "4e", 0.2696, 0.6927, 0.0438], ["O", "4e", 0.3593, 0.2255, 0.0488]], "relaxed_in": "r²SCAN", "starting_structure": "a calculated one from the Open Quantum Materials Database"}, "values": {"sites": {"Gd": {"isomer_shift_mm_per_s": 0.44, "quadrupole_coupling_mm_per_s": 1.55, "Vzz_1e21_V_per_m2": 3.53, "asymmetry": 0.24, "Vzz_axis": "at 59° to its shortest bond (to O)"}}}, "ground_state": {"method": "r²SCAN", "program": "dft", "energy_above_hull_meV_per_atom": 0, "magnetic_order": "ferromagnetic", "kind_of_order_is_decided_in_this_method": false}, "notes_on_the_results": {"notes": ["No hyperfine field is given, since in our tests at Eu and Gd its contact part was 3 to 8 times the whole measured field.", "The remaining notes are on the crystal's structure and ground state.", "Learned potentials relaxed some other structures of this formula and put them higher, and DFT didn't calculate them, so one may still be lower.", "The magnetic order is undecided, since the lowest states are too close to rank with confidence.", "The gap depends on the order: in r²SCAN and on the same k-points, another state, with opposed spins and no net moment, has a gap that is 0.17 eV wider."]}, "run_times": {"this_property": ["r²SCAN single point with electric field gradients (20 atoms, 160 k-points, spin-polarised): 47 s on 16 vCPUs (AMD EPYC)."]}}